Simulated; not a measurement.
{"formula": "Co(SO4)2", "space_group": "P1", "property": "Bader charges", "method": {"name": "r²SCAN+U (U = 2.3 eV on Co), with Bader's analysis of the density", "program": "our DFT code", "known_error": "In our tests on over 100 crystals, our DFT code's and VASP's mean charges of an element differed by 0.01 e in the median, and by about 0.3 e at most, in perchlorates, where our DFT code's match a calculation with all the electrons."}, "notes": ["Sites are numbered by element in the order of the structure's list, and are given only where an element's atoms differ by 0.05 e or more.", "A Bader charge is not an oxidation state: in a salt it's usually smaller, and in an alloy it also counts how the atoms share the space.", "Our own script averages the atoms' charges, and gives any maximum of the density on a bond between two like atoms of a non-metal or metalloid to those atoms.", "The remaining notes are on the crystal's structure and ground state.", "In our tests on oxides, the gap in r²SCAN with a U missed measured ones by 0.5 eV on average, and was about as often too wide as too narrow.", "r²SCAN+U can choose the wrong magnetic order, or give one to a crystal that really has none.", "With a U, an order of the d orbitals can distort a crystal far more than it really does."], "caution": "The crystal's structure or ground state is in some doubt; see the notes after the results.", "structure": {"cell": {"a": 8.086, "b": 8.327, "c": 8.793, "alpha": 93.5, "beta": 115.04, "gamma": 118.45}, "sites": [["Co", "1a", 0, 0, 0], ["Co", "1a", 0.0279, 0.5132, 0.5291], ["Co", "1a", 0.4261, 0.7069, 0.1353], ["S", "1a", 0.1956, 0.2997, 0.8107], ["S", "1a", 0.2231, 0.3987, 0.3166], ["S", "1a", 0.5078, 0.8801, 0.8409], ["S", "1a", 0.5097, 0.1258, 0.309], ["S", "1a", 0.9335, 0.8099, 0.3279], ["S", "1a", 0.9432, 0.6147, 0.8356], ["O", "1a", 0.0278, 0.6986, 0.3895], ["O", "1a", 0.0297, 0.9873, 0.471], ["O", "1a", 0.0351, 0.3179, 0.6613], ["O", "1a", 0.0668, 0.3862, 0.371], ["O", "1a", 0.0817, 0.2361, 0.145], ["O", "1a", 0.0843, 0.1084, 0.8245], ["O", "1a", 0.1657, 0.7066, 0.9912], ["O", "1a", 0.3091, 0.5835, 0.2763], ["O", "1a", 0.3108, 0.4478, 0.9809], ["O", "1a", 0.3215, 0.0837, 0.1422], ["O", "1a", 0.3511, 0.3248, 0.751], ["O", "1a", 0.3521, 0.689, 0.6982], ["O", "1a", 0.3955, 0.3888, 0.4488], ["O", "1a", 0.4247, 0.9992, 0.8299], ["O", "1a", 0.4628, 0.0982, 0.4552], ["O", "1a", 0.563, 0.8388, 0.0173], ["O", "1a", 0.5681, 0.9817, 0.299], ["O", "1a", 0.6959, 0.3197, 0.3541], ["O", "1a", 0.704, 0.7073, 0.2923], ["O", "1a", 0.7169, 0.9709, 0.8431], ["O", "1a", 0.7887, 0.4255, 0.8209], ["O", "1a", 0.8767, 0.7531, 0.8482], ["O", "1a", 0.9491, 0.8512, 0.1752], ["O", "1a", 0.9617, 0.6184, 0.6715]], "relaxed_in": "r²SCAN+U (U = 2.3 eV on Co)", "starting_structure": "a calculated one from the Alexandria database"}, "values": {"mean_charges_e": {"Co": 1.88, "S": 4.1, "O": -1.26}, "charges_of_unlike_sites_e": {"O1": -1.35, "O2": -0.97, "O3": -1.21, "O4": -1.31, "O5": -1.32, "O6": -1.33, "O7": -1.37, "O8": -1.31, "O9": -1.37, "O10": -1.36, "O11": -0.93, "O12": -1.34, "O13": -1.29, "O14": -1.3, "O15": -0.99, "O16": -1.25, "O17": -1.19, "O18": -1.34, "O19": -1.16, "O20": -1.32, "O21": -1.3, "O22": -1.28, "O23": -1.38, "O24": -1.27}, "mean_basin_volumes_Å3": {"Co": 7.7, "S": 3.5, "O": 15.8}}, "ground_state": {"method": "r²SCAN+U", "program": "our DFT code", "energy_above_hull_meV_per_atom": 139, "magnetic_order": "ferrimagnetic", "kind_of_order_is_decided_in_this_method": false}, "notes_on_the_results": {"notes": ["The basins leave out 5% of the cell, where the density is under 0.001 electrons per bohr³.", "The remaining notes are on the crystal's structure and ground state.", "The crystal's relaxation began in space group R3 with 33 atoms in the primitive cell, and didn't keep that symmetry."]}, "run_times": {"this_property": ["Our DFT code, r²SCAN+U single point with Bader charges (33 atoms, 100 k-points, spin-polarised): 4.2 min on 16 vCPUs (AMD EPYC)."]}}